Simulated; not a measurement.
{"formula": "LaYCo17", "space_group": "R3m", "property": "Bader charges", "method": {"name": "r²SCAN, with Bader's analysis of the density", "program": "our DFT code", "known_error": "In our tests on over 100 crystals, our DFT code's and VASP's mean charges of an element differed by 0.01 e in the median, and by about 0.3 e at most, in perchlorates, where our DFT code's match a calculation with all the electrons."}, "notes": ["Sites are numbered by element in the order of the structure's list, and are given only where an element's atoms differ by 0.05 e or more.", "A Bader charge is not an oxidation state: in a salt it's usually smaller, and in an alloy it also counts how the atoms share the space.", "Our own script averages the atoms' charges, and gives any maximum of the density on a bond between two like atoms of a non-metal or metalloid to those atoms.", "Electrons between the atoms, as in an electride, count as an atom's unless the density has a maximum there.", "The remaining notes are on the crystal's structure and ground state.", "r²SCAN puts the magnetic metals Cr, Fe and Co too low in energy beside many of their compounds, so one that has been made can seem unstable, most of all where that element is among its competing phases.", "r²SCAN can give a metal moments that are too large, or that the real one lacks, and can choose the wrong order."], "values": {"mean_charges_e": {"La": 1.4, "Y": 1.71, "Co": -0.18}, "charges_of_unlike_sites_e": {"Co1": -0.02, "Co2": 0.02, "Co3": -0.25, "Co4": -0.2, "Co5": -0.26, "Co6": -0.16}, "mean_basin_volumes_Å3": {"La": 18.9, "Y": 14.2, "Co": 12.4}}, "structure": {"cell": {"a": 8.332, "c": 12.175}, "sites": [["La", "3a", 0, 0, -0.0001], ["Y", "3a", 0, 0, 0.3125], ["Co", "3a", 0, 0, 0.5592], ["Co", "3a", 0, 0, 0.7476], ["Co", "9b", 0.1644, 0.8356, 0.8328], ["Co", "9b", 0.1657, 0.8343, 0.486], ["Co", "9b", 0.1693, 0.8307, 0.1473], ["Co", "18c", 0.0478, 0.3805, 0.3209]], "relaxed_in": "r²SCAN", "starting_structure": "a guess, made by putting other elements into another crystal's structure, and relaxing or resizing it with learned potentials"}, "ground_state": {"method": "r²SCAN", "program": "our DFT code", "energy_above_hull_meV_per_atom": 20, "magnetic_order": "ferromagnetic"}, "run_times": {"this_property": ["Our DFT code, r²SCAN single point with Bader charges (19 atoms, 400 k-points, spin-polarised): 3.8 min on 16 vCPUs (Intel Xeon)."]}}